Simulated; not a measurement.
{"formula": "SrLaMnTaO6", "space_group": "Pc", "property": "surface energy and band edges", "of": {"face": "(1 0 -1)", "terminations": ["O, with O at 0.17 Å and O at 0.68 Å beneath it as cut", "O, with O at 0.12 Å and O at 0.85 Å beneath it as cut"]}, "method": {"name": "r²SCAN+U (U = 1.7 eV on Mn) on a slab", "program": "dft"}, "notes": ["The cut breaks 6.4 La–O (2.39 to 2.72 Å), 6.4 Sr–O (2.49 to 2.80 Å), 4.3 Mn–O (2.19 Å) and 4.3 Ta–O (1.98 to 2.00 Å) bonds per nm², for the two new faces together.", "The slab's two sides differ, so its energy and stress are their means, and any pair of numbers is in the order of the terminations.", "With a U, the d or f electrons at a face may have several states, and no other was sought.", "The slab is bare and stoichiometric. A learned potential (PET-OMat) chose its cut.", "The values leave out spin–orbit coupling.", "The remaining notes are on the crystal's structure and ground state.", "In our tests on oxides of divalent Mn or Ni, the gap in r²SCAN with a U was mostly too narrow, by up to 1.8 eV.", "r²SCAN+U can choose the wrong magnetic order, or give one to a crystal that really has none."], "caution": "Some of these results are doubtful; see the notes after them.", "structure": {"cell": {"a": 5.681, "b": 5.791, "c": 9.863, "beta": 125.13}, "sites": [["Sr", "2a", 0, 0.2137, 0], ["La", "2a", 0.4795, 0.2973, 0.4973], ["Mn", "2a", 0.2414, 0.2455, 0.7498], ["Ta", "2a", 0.7424, 0.2467, 0.2502], ["O", "2a", 0.0751, 0.0564, 0.2978], ["O", "2a", 0.4303, 0.4508, 0.2131], ["O", "2a", 0.5089, 0.038, 0.7021], ["O", "2a", 0.5799, 0.2793, 0.0124], ["O", "2a", 0.8865, 0.2251, 0.4894], ["O", "2a", 0.9933, 0.48, 0.7975]], "relaxed_in": "r²SCAN+U (U = 1.7 eV on Mn)", "starting_structure": "a calculated one from the Materials Project", "slab": {"atoms": 120, "thickness_A": 17.0, "surface_cell": {"a": 9.93, "b": 9.93, "gamma": 108.6}}}, "values": {"mean_surface_energy_J_per_m2": null, "ionisation_energy_eV": null, "electron_affinity_eV": null}, "ground_state": {"method": "r²SCAN+U", "program": "dft", "energy_above_hull_meV_per_atom": 0, "magnetic_order": "antiferromagnetic"}, "notes_on_the_results": {"notes": ["As cut, the slab has an electric field inside, from a polar cut or from charge that passes between its sides, and it wasn't relaxed. Another termination of this face needn't have one. Such a field tilts a slab's levels, and makes its energy depend on its thickness. So its figures are unreliable, and none is given as a value."], "on_the_method": {"known_error": "None applies, since it gives no value."}}, "run_times": {"this_property": ["The learned potential PET-OMat, first guess at the structure, which DFT may not use (40 atoms): 11 s on 4 vCPUs (AMD EPYC).", "The learned potential PET-OMat, screening and relaxations of candidate slabs, 5 runs: from 85 s (at most 96 atoms, 1 face) to 7.6 min (at most 200 atoms, 10 faces) on 16 vCPUs, summing to 14 min.", "r²SCAN+U relaxation in a fixed cell, 8 runs (spin-polarised, cell with vacuum): from 1.8 min (80 atoms, 3 k-points, 9 steps) to 7.7 min (80 atoms, 28 k-points, 6 steps) on 16 vCPUs (AMD EPYC), summing to 26 min.", "r²SCAN+U relaxation in a fixed cell (120 atoms, 28 k-points, spin-polarised, cell with vacuum, 7 steps): 11 min on 32 vCPUs (AMD EPYC).", "r²SCAN+U single point, 23 runs (spin-polarised): from 32 s (40 atoms, 24 k-points) to 12 min (80 atoms, 60 k-points, cell with vacuum) on 16 vCPUs, summing to 90 min.", "r²SCAN+U single point, 5 runs (120 atoms, spin-polarised, cell with vacuum): from 13 min (60 k-points) to 21 min (50 k-points) on 32 vCPUs (AMD EPYC), summing to 79 min.", "r²SCAN+U single point with band energies, 5 runs (spin-polarised): from 19 s (40 atoms, 12 k-points, bands at 1 k-point) to 10 min (120 atoms, 8 k-points, bands at 22 k-points, cell with vacuum) on 16 vCPUs (AMD EPYC), summing to 30 min.", "HSE06 single point with band energies (40 atoms, 12 k-points, bands at 4 k-points, spin-polarised): 2.2 min on 16 vCPUs (AMD EPYC).", "HSE06 single point, 4 runs (80 atoms, spin-polarised, cell with vacuum): from 4.2 min (3 k-points) to 17 min (12 k-points) on 16 vCPUs (AMD EPYC), summing to 34 min.", "Together these used 100 vCPU-hours.", "These runs were for 7 cuts of its faces together."]}}